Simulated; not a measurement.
{"formula": "Ca8NiZn2", "space_group": "C2/m", "property": "magnetic ground state among collinear orders", "method": {"name": "r²SCAN", "program": "dft", "known_error": "On metals of V to Ni other than oxides and halides in our tests, it told rightly whether a magnet has a net moment or is an antiferromagnet in 82 of 96, made strong magnets' net moments 14% too large on average, and gave moments to 13 of 22 that have no magnetic order. Its competing phases and elements may have used any of our builds. Put on one zero, their energies agreed within 0.13 meV per atom in nine of ten, but about one magnetic run in fifty ended in another state."}, "notes": ["The moments are spins alone, and a site's is that within a sphere whose radius is about 0.4 of its atom's shortest bond.", "Moments that are too large can reverse the polarisation's sign, as they do in iron.", "In our tests r²SCAN made most magnetic metals' net moments too large, a few by over half. A weak moment can be several times too large, and even a large one may not be real."], "caution": "Some of these results are doubtful; see the notes after them.", "values": {"magnetic_order": "ferromagnetic", "kind_of_order_is_decided_in_this_method": false, "net_moment_μB_per_formula_unit": 0.28, "magnetisation_T": 0.009, "site_moments_μB": {"Ni": 0.11, "Zn": 0.04}, "spin_polarisation_at_fermi_level_percent": -2, "list_of_orders": [{"order": "parallel spins", "energy_meV_per_magnetic_atom": 0}, {"order": "no moments", "energy_meV_per_magnetic_atom": 33}]}, "structure": {"cell": {"a": 22.37, "b": 4.211, "c": 7.837, "beta": 91.87}, "sites": [["Ca", "4i", 0.1031, 0, 0.5225], ["Ca", "4i", 0.1239, 0, 0.0186], ["Ca", "4i", 0.2651, 0, 0.2952], ["Ca", "4i", 0.4936, 0, 0.7705], ["Ni", "2a", 0, 0, 0], ["Zn", "4i", 0.3375, 0, 0.6941]], "relaxed_in": "r²SCAN", "starting_structure": "a calculated one from the Alexandria database"}, "ground_state": {"method": "r²SCAN", "program": "dft", "energy_above_hull_meV_per_atom": 63}, "notes_on_the_results": {"notes": ["By their coarse meshes of k-points, the list's energies can be several meV off.", "The polarisation is averaged over about 0.1 eV, and is negative since it favours the minority spin.", "The magnetic order is undecided, since no order with opposed spins was tried. The values are for parallel spins.", "This is the lowest state found from two collinear starts. The list's distances and energies, per Ni, are from rougher runs with fewer k-points, on the structure to which parallel spins first relaxed. With the two compared states relaxed and with the full k-points, the best other state lies 11.1 meV per Ni higher."]}}